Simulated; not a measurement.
{"formula": "V5Ru6In", "space_group": "Immm", "property": "electric field gradients and quadrupole couplings", "method": {"name": "r²SCAN", "program": "dft", "known_error": "In our tests on 74 crystals, none a known magnet or with a U, 83 quadrupole couplings lay typically 10% from the measured ones, but small ones can be far off, and in four salts with nearly degenerate d orbitals Fe's Mössbauer splittings were mostly 1.6 to 3 times too large."}, "notes": ["The gradients are for atoms at rest. Vzz is the tensor's principal value of largest size. A coupling is the size of eQVzz/h, for the isotope's tabulated quadrupole moment Q (Stone, IAEA, INDC(NDS)-0833, 2021). A site's number counts its element's sites in the structure's order.", "Spin–orbit coupling is left out, which can move the gradients at and beside In. In our tests it moved some heavy elements' by next to nothing, and Bi's in Bi₂Se₃ by over half.", "The gradients are those of the magnetic state, whose order, uneven filling of the orbitals or slight distortion can give a site a gradient or an asymmetry that the structure's symmetry forbids. Where it makes a site's atoms differ, the largest is given. An NQR line leaves out the hyperfine field of that order, which would split it.", "The remaining notes are on the crystal's structure and ground state.", "r²SCAN can give a metal moments that are too large, or that the real one lacks, and can choose the wrong order."], "caution": "Some of these results are doubtful; see the notes after them.", "structure": {"cell": {"a": 4.266, "b": 6.112, "c": 12.827}, "sites": [["V", "2a", 0, 0, 0], ["V", "4i", 0, 0, 0.3342], ["V", "4j", 0.5, 0, 0.1691], ["Ru", "4h", 0, 0.2669, 0.5], ["Ru", "8l", 0, 0.2399, 0.1712], ["In", "2d", 0.5, 0, 0.5]], "relaxed_in": "r²SCAN", "starting_structure": "a calculated one from the Alexandria database"}, "values": {"sites": {"V1": {"Vzz_1e21_V_per_m2": -2.06, "asymmetry": 0.85, "isotope": "51V", "quadrupole_coupling_size_MHz": 2.59, "highest_NQR_line_MHz": 0.512}, "V2": {"Vzz_1e21_V_per_m2": 0.81, "asymmetry": 0.59, "isotope": "51V", "quadrupole_coupling_size_MHz": 1.02, "highest_NQR_line_MHz": 0.211}, "V3": {"Vzz_1e21_V_per_m2": -0.14, "asymmetry": 0.2, "isotope": "51V", "quadrupole_coupling_size_MHz": 0.179, "highest_NQR_line_MHz": 0.038}, "Ru1": {"Vzz_1e21_V_per_m2": 1.45, "asymmetry": 0.89, "isotope": "101Ru", "quadrupole_coupling_size_MHz": 16.1, "highest_NQR_line_MHz": 4.33}, "Ru2": {"Vzz_1e21_V_per_m2": 0.79, "asymmetry": 0.17, "isotope": "101Ru", "quadrupole_coupling_size_MHz": 8.83, "highest_NQR_line_MHz": 2.63}, "In": {"Vzz_1e21_V_per_m2": -2.21, "asymmetry": 0.44, "Vzz_axis": "along a", "isotope": "115In", "quadrupole_coupling_size_MHz": 41.3, "highest_NQR_line_MHz": 6.78}}}, "ground_state": {"method": "r²SCAN", "program": "dft", "energy_above_hull_meV_per_atom": 44, "magnetic_order": "ferromagnetic"}, "notes_on_the_results": {"notes": ["By Löwdin's projections, In's p orbital along the axis of Vzz holds 0.91 electrons, and the two across it 0.88 each on average. These counts move charge from anions to cations, so they compare only between sites with like neighbours, and to about 0.03 electron. In our tests an imbalance of under 0.2 electron followed the gradient poorly.", "At V1, V2, V3, Ru1 and Ru2, a coarser mesh of k-points may change the gradient by up to a quarter, or by 0.04 × 10²¹ V/m² where it is small.", "Where the asymmetry is near 1, Vzz's sign and axis say little."]}, "run_times": {"this_property": ["r²SCAN single point with electric field gradients, 2 runs (12 atoms, spin-polarised): 64 s (540 k-points) and 83 s (1,125 k-points) on 16 vCPUs (Intel Xeon).", "r²SCAN single point (12 atoms, 512 k-points, spin-polarised): 64 s on 16 vCPUs (Intel Xeon).", "Together these used 56 vCPU-minutes."]}}